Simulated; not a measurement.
{"formula": "Rh2ZnIn2", "space_group": "Immm", "property": "Bader charges", "method": {"name": "r²SCAN, with Bader's analysis of the density", "program": "our DFT code", "known_error": "In our tests on over 100 crystals, our DFT code's and VASP's mean charges of an element differed by 0.01 e in the median, and by about 0.3 e at most, in perchlorates, where our DFT code's match a calculation with all the electrons."}, "notes": ["A Bader charge is not an oxidation state: in a salt it's usually smaller, and in an alloy it also counts how the atoms share the space.", "Our own script averages the atoms' charges, and gives any maximum of the density on a bond between two like atoms of a non-metal or metalloid to those atoms.", "Electrons between the atoms, as in an electride, count as an atom's unless the density has a maximum there."], "values": {"mean_charges_e": {"Rh": -0.78, "Zn": 0.34, "In": 0.61}, "mean_basin_volumes_Å3": {"Rh": 19.1, "Zn": 13.0, "In": 17.5}}, "structure": {"cell": {"a": 3.907, "b": 5.803, "c": 7.605}, "sites": [["Rh", "4g", 0, 0.2657, 0], ["Zn", "2b", 0, 0.5, 0.5], ["In", "4i", 0, 0, 0.2995]], "relaxed_in": "r²SCAN", "starting_structure": "a calculated one from the Alexandria database"}, "ground_state": {"method": "r²SCAN", "program": "our DFT code", "energy_above_hull_meV_per_atom": 47, "magnetic_order": "none"}, "run_times": {"this_property": ["Our DFT code, r²SCAN single point with Bader charges (5 atoms, 1,215 k-points): 22 s on 4 vCPUs (AMD EPYC)."]}}